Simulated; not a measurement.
{"formula": "Rb3Ca2Br7", "space_group": "I4/mmm", "property": "electric field gradients and quadrupole couplings", "method": {"name": "r²SCAN+rVV10", "program": "dft", "known_error": "In our tests on 74 crystals, 83 quadrupole couplings of various elements lay typically 10% from the measured ones, and within 25% four times in five, though small ones can be far off."}, "notes": ["The gradients are for atoms at rest. Vzz is the tensor's principal value of largest size. A coupling is the size of eQVzz/h, for the isotope's tabulated quadrupole moment Q (Stone, IAEA, INDC(NDS)-0833, 2021). A site's number counts its element's sites in the structure's order.", "The remaining notes are on the crystal's structure and ground state.", "The gap of a halide in r²SCAN+rVV10 is typically 25 to 35% too narrow, by our tests."], "structure": {"cell": {"a": 5.605, "c": 28.167}, "sites": [["Rb", "2a", 0, 0, 0], ["Rb", "4e", 0, 0, 0.1803], ["Ca", "4e", 0, 0, 0.3985], ["Br", "2b", 0, 0, 0.5], ["Br", "4e", 0, 0, 0.2988], ["Br", "8g", 0, 0.5, 0.0964]], "relaxed_in": "r²SCAN+rVV10", "starting_structure": "a calculated one, made by putting other elements into a structure from the Materials Project or the Crystallography Open Database and relaxing it with the learned potential PET-OMat"}, "values": {"sites": {"Rb1": {"Vzz_1e21_V_per_m2": 0.56, "asymmetry": 0.0, "isotope": "87Rb", "quadrupole_coupling_size_MHz": 1.8, "highest_NQR_line_MHz": 0.898}, "Rb2": {"Vzz_1e21_V_per_m2": -2.19, "asymmetry": 0.0, "isotope": "87Rb", "quadrupole_coupling_size_MHz": 7.06, "highest_NQR_line_MHz": 3.53}, "Ca": {"Vzz_1e21_V_per_m2": -0.47, "asymmetry": 0.0, "isotope": "43Ca", "quadrupole_coupling_size_MHz": 0.466, "highest_NQR_line_MHz": 0.1}, "Br1": {"Vzz_1e21_V_per_m2": 7.27, "asymmetry": 0.0, "Vzz_axis": "along c (towards a neighbouring Ca)", "isotope": "79Br", "quadrupole_coupling_size_MHz": 54.3, "highest_NQR_line_MHz": 27.1}, "Br2": {"Vzz_1e21_V_per_m2": 2.98, "asymmetry": 0.0, "Vzz_axis": "along c (towards a neighbouring Ca)", "isotope": "79Br", "quadrupole_coupling_size_MHz": 22.2, "highest_NQR_line_MHz": 11.1}, "Br3": {"Vzz_1e21_V_per_m2": 5.9, "asymmetry": 0.46, "Vzz_axis": "at right angles to c (towards a neighbouring Ca)", "isotope": "79Br", "quadrupole_coupling_size_MHz": 44.1, "highest_NQR_line_MHz": 22.8}}}, "ground_state": {"method": "r²SCAN+rVV10", "program": "dft", "energy_above_hull_meV_per_atom": 35, "magnetic_order": "none"}, "notes_on_the_results": {"notes": ["By Löwdin's projections, Br1's p orbital along the axis of Vzz holds 1.80 electrons, and the two across it 1.90 each on average; Br2's p orbital along the axis of Vzz holds 1.85 electrons, and the two across it 1.91 each on average; Br3's p orbital along the axis of Vzz holds 1.80 electrons, and the two across it 1.90 each on average. These counts move charge from anions to cations, so they compare only between sites with like neighbours, and to about 0.03 electron. In our tests an imbalance of under 0.2 electron followed the gradient poorly."]}, "run_times": {"this_property": ["r²SCAN+rVV10 single point with electric field gradients (12 atoms, 100 k-points): 32 s on 4 vCPUs (Intel Xeon).", "r²SCAN+rVV10 single point (12 atoms, 100 k-points): 30 s on 4 vCPUs (Intel Xeon).", "Together these used 4.1 vCPU-minutes."]}}